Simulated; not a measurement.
{"series": "Pd adatoms on faces of Ni", "what_changes": "the face", "about": "These values are gathered from the members' own records, and the series may have further members that aren't given here. A pair of members is compared in the methods that have both. The methods disagree on it if two put it in opposite orders, each by more than any stated margin, and it's otherwise too close to tell if one is within that margin. Signs are counted likewise. A percentage is null where the mean size is within the margin. Agreement between methods doesn't show that they're right.", "quantities": [{"quantity": "barrier for hopping, in the easiest direction, in eV", "methods_and_checks": ["Plane-wave PAW in the DFT code. Sites and paths were searched on a learned potential that was corrected to each member's first method, and were converged in every semilocal one, while any hybrid's values are single points. A barrier for hopping is the highest saddle on the lowest route that was found from the adatom's lowest site to a copy of it, less that site's energy. On flat faces, mostly of metals, r²SCAN+rVV10's barriers have a median error of 26% against 87 measurements, which misses our mark of 20%."], "members": [{"member": "Ni(100)", "RPBE": 0.635, "r²SCAN+rVV10": 0.773}, {"member": "Ni(111)", "RPBE": 0.07, "r²SCAN+rVV10": 0.095}], "agreement": {"margin": 0.02, "r²SCAN+rVV10 against RPBE": {"on_each_member's_sign": {"agree": 2, "disagree": 0}, "on_each_pair's_order": {"agree": 1, "disagree": 0}, "mean_difference": 0.0815, "mean_absolute_difference_as_percent_of_the_mean_size": 23.1, "mean_absolute_difference_in_changes_between_members_as_percent_of_their_mean_size": 20.0}}}, {"quantity": "adsorption energy, in eV", "methods_and_checks": ["Plane-wave PAW in the DFT code. Sites and paths were searched on a learned potential that was corrected to each member's first method, and were converged in every semilocal one, while any hybrid's values are single points. An adsorption energy is from the clean slab and the free atom, and is negative where the atom binds. Against 26 measured adsorption energies of metal atoms, nearly all on metals, r²SCAN+rVV10's median error is 26% (0.53 eV; always guessing the measured median gives 15%), and it binds too strongly in 21. That misses our mark of 10%."], "members": [{"member": "Ni(100)", "RPBE": -3.084, "r²SCAN+rVV10": -4.307}, {"member": "Ni(111)", "RPBE": -2.697, "r²SCAN+rVV10": -3.756}], "agreement": {"margin": 0.02, "r²SCAN+rVV10 against RPBE": {"on_each_member's_sign": {"agree": 2, "disagree": 0}, "on_each_pair's_order": {"agree": 1, "disagree": 0}, "mean_difference": -1.14, "mean_absolute_difference_as_percent_of_the_mean_size": 39.5, "mean_absolute_difference_in_changes_between_members_as_percent_of_their_mean_size": 42.4}}}]}